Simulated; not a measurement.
{"fragment": "Ru(dmbd)(CO)", "formula": "RuC7H10O", "abbreviations": {"dmbd": "2,3-dimethylbutadiene, C6H10"}, "face": "Ru(0001)", "about": "Part of a network of reactions for the thermal atomic layer deposition of Ru on itself. The slab was cut from the crystal at rev-vdW-DF2's lattice (a = 2.711, c = 4.276 Å), and is 6.4 Å thick, with its lowest 50% of atoms held. In rev-vdW-DF2's tests of this slab with Cl, CO and an adatom, a finer k-mesh than the energies' moved an energy of adsorption by up to 0.01 eV (0.5%), a wider cell (where the site was the same) by 0.01 eV (0.6%), and more held layers by 0.07 eV (3.3%), where the percentages are of those energies' mean size.", "method": "Plane-wave PAW DFT. rev-vdW-DF2 made the structures and vibrations, from starts that learned potentials proposed, and r²SCAN+rVV10, optB88-vdW and RPBE are single points on those structures. optB88-vdW is close kin to rev-vdW-DF2, so their agreement shows little, and RPBE has no dispersion, so it binds large fragments too weakly. A star marks what is adsorbed. Each fragment is alone in its cell on a clean face, where a film that grows is crowded and rough. Energies are electronic, with no zero-point energy unless they say so. The slab is Ru64, with its lowest 32 atoms held, in a cell of 1.02 nm² by 25 Å, with a dipole correction. Its k-mesh is 2×2 shifted for structures and 3×3 shifted for energies, which are extrapolated from a Gaussian smearing of 0.2 eV. Each energy had a search for lower electronic states. rev-vdW-DF2's also tested for a magnet, and the other methods have spin only where it found one. Free molecules and solids were relaxed in rev-vdW-DF2 too, in cells and meshes of their own, and each method has one cutoff for them and the slab. Atoms count as bonded within 1.22 times the sum of their covalent radii plus 0.1 Å, and hollows of different stacking aren't told apart. Wavenumbers are with the slab held still, so by the reduced mass the stretch of a bond to one of its atoms is too low, by up to about half where that atom is much the lighter.", "search": "The learned potential PET-MAD relaxed 64 starts, which were made by docking it at random sites. It then tried 32 changes to the lowest. Another learned potential relaxed 96 more starts. DFT relaxed 5 of the proposed structures.", "known_errors": ["Against 9 binding energies of H, O and small molecules on Ru, Rh and Ir, derived from measurements, the mean absolute error was 0.33 eV (29% of the mean size) in rev-vdW-DF2, 0.49 (43%) in r²SCAN+rVV10, 0.33 (29%) in optB88-vdW and 0.29 (25%) in RPBE. In rev-vdW-DF2, all of them were too strong. RPBE's error is mostly that of NH₃ and two alkanes, which it binds too weakly or not at all. In rev-vdW-DF2, 7 differences between them of over 0.2 eV (0.61 on average) were 25% off, and 100% had the right sign. So rev-vdW-DF2 missed our pass mark (0.2 eV and 25%, with differences under 50% off and 85% right in sign). Trends between faces are barely tested. No measured case had a halogen, a precursor or a large ligand, or was on Mo or a compound.", "In all 26 whole reactions that were checked against tabulated enthalpies (of metal halides, carbonyls and RuO₄), all four methods put the way from the gaseous precursor to the film too far uphill, by a mean 1.6 to 1.9 eV a molecule (47% to 57% of the mean size). Their spread doesn't show this error, and how it's shared among the steps is unknown.", "A random 75 early fragments were searched again, about three times as hard and from another seed. In rev-vdW-DF2 that found a state over 0.1 eV lower (3% of a mean formation energy) in 6 of them, by at most 0.8 eV. The larger ones among them had had about 50 to 65 starts on PET-MAD, where later ones have 112."], "first_starts_that_became_something_else_on_PET-MAD": {"Ru(CH3C(CH)C(CH2)CH3)(CO)* + H*": 2, "Ru(dmbd)* + CO*": 1}, "formation_energy_eV": {"reaction": "Ru(solid) + 7 CH4(g) + H2O(g) → Ru(dmbd)(CO)* + 10 H2(g)", "rev-vdW-DF2": 5.51, "r²SCAN+rVV10": 5.99, "optB88-vdW": 5.42, "RPBE": 8.22, "range": "2.80 eV, 45% of their mean size (0.57 eV without RPBE)", "signs": "agree"}, "in_rev-vdW-DF2": {"bonded": "Ru to 3 Ru; C to 1 Ru (×2); C to 2 Ru", "bonds_to_the_slab_Å": {"Ru1–Ru(s)": [2.42, 2.42, 2.73], "C10–Ru(s)": [2.44], "C11–Ru(s)": [2.19, 2.53], "C18–Ru(s)": [2.1]}, "own_bonds_Å": {"Ru1–C2": 2.15, "Ru1–C5": 2.23, "C2–C5": 1.43, "C5–C6": 1.51, "C5–C10": 1.46, "C10–C11": 1.47, "C10–C14": 1.52, "Ru1–C18": 2.0, "C18–O19": 1.19}, "bader_charge_e": -0.43, "bader_charges_e": {"Ru1": 0.34, "C2": -0.17, "C5": -0.09, "C6": 0.02, "C10": -0.09, "C11": -0.24, "C14": 0.01, "C18": 0.7, "O19": -1.1}, "work_function_eV": {"clean": 5.3, "with_it": 4.5}, "d_band_centre_of_the_bonded_atoms_when_clean_eV": -1.46, "largest_move_of_a_slab_atom_Å": 0.14, "wavenumbers_cm-1": "42 53 71 85 114 143 160 174 193 199 227 253 303 322 342 381 391 400 410 431 452 480 547 678 691 695 848 867 942 944 978 991 997 1038 1147 1180 1288 1314 1340 1347 1351 1393 1399 1413 1421 1441 1754 2640 2768 2814 2877 2915 2932 3022 3024 3034 3107", "poses_and_their_eV_above_it_on_the_structures_mesh": [["Ru to 3 Ru; C to 1 Ru (×2); C to 2 Ru", 0.0], ["Ru to 3 Ru; C to 1 Ru (×3)", 0.0], ["Ru to 3 Ru; C to 3 Ru; O to 1 Ru", 0.03], ["Ru to 3 Ru; C to 3 Ru; O to 1 Ru", 0.06], ["Ru to 3 Ru; C to 1 Ru", 0.07]], "structure_Å": "Ru1 0.00 0.00 1.88; C2 0.08 -0.58 3.95; H3 -0.94 -0.48 4.33; H4 0.83 -0.08 4.56; C5 0.49 -1.73 3.21; C6 1.94 -2.16 3.29; H7 2.31 -2.61 2.34; H8 2.05 -2.93 4.07; H9 2.59 -1.32 3.53; C10 -0.47 -2.59 2.54; C11 -0.11 -3.88 1.94; H12 -0.93 -4.64 2.08; H13 0.85 -4.33 2.26; C14 -1.93 -2.47 2.92; H15 -2.09 -2.93 3.92; H16 -2.31 -1.44 2.95; H17 -2.59 -3.05 2.23; C18 -0.06 1.98 2.22; O19 -0.11 2.75 3.11; Ru(s) -1.48 -0.31 -0.01; Ru(s) 1.48 -0.32 0.00; Ru(s) -0.01 2.08 0.13; Ru(s) -0.04 -2.63 0.14; Ru(s) -1.35 -4.98 0.03"}, "run_times": ["a search for a fragment's poses with the learned potential PET-MAD (83 atoms): 289 s on 16 vCPUs (AMD EPYC).", "relaxations with a learned potential, and not DFT (83 atoms): 21 s on one shared H100.", "rev-vdW-DF2 relaxation of a slab, 6 runs (64 to 83 atoms): 29 to 308 s each on 16 vCPUs (AMD EPYC, Intel Xeon).", "rev-vdW-DF2 single point on a slab, with a search for lower electronic states, 4 runs (64 to 83 atoms): 18 to 319 s each on 16 vCPUs (AMD EPYC).", "r²SCAN+rVV10 single point on a slab, with a search for lower electronic states, 2 runs (64 to 83 atoms): 115 to 131 s each on 16 vCPUs (AMD EPYC).", "optB88-vdW single point on a slab, with a search for lower electronic states, 2 runs (64 to 83 atoms): 35 to 47 s each on 16 vCPUs (AMD EPYC).", "RPBE single point on a slab, with a search for lower electronic states, 2 runs (64 to 83 atoms): 31 to 35 s each on 16 vCPUs (AMD EPYC).", "rev-vdW-DF2 force constants of an adsorbate by finite differences in the DFT code, 4 runs (83 atoms): 317 to 494 s each on 16 vCPUs (AMD EPYC)."]}